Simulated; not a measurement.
{"formula": "Y2PdIn", "space_group": "P4/mmm", "property": "Bader charges", "method": {"name": "r²SCAN, with Bader's analysis of the density", "program": "our DFT code", "known_error": "In our tests on over 100 crystals, our DFT code's and VASP's mean charges of an element differed by 0.01 e in the median, and by about 0.3 e at most, in perchlorates, where our DFT code's match a calculation with all the electrons."}, "notes": ["A Bader charge is not an oxidation state: in a salt it's usually smaller, and in an alloy it also counts how the atoms share the space.", "Our own script averages the atoms' charges, and gives any maximum of the density on a bond between two like atoms of a non-metal or metalloid to those atoms.", "Electrons between the atoms, as in an electride, count as an atom's unless the density has a maximum there."], "structure": {"cell": {"a": 3.543, "c": 7.662}, "sites": [["Y", "2g", 0, 0, 0.2228], ["Pd", "1c", 0.5, 0.5, 0], ["In", "1d", 0.5, 0.5, 0.5]], "relaxed_in": "r²SCAN", "starting_structure": "a calculated one from the Alexandria database"}, "values": {"mean_charges_e": {"Y": 1.56, "Pd": -1.78, "In": -1.34}, "mean_basin_volumes_Å3": {"Y": 16.9, "Pd": 28.6, "In": 33.9}}, "ground_state": {"method": "r²SCAN", "program": "our DFT code", "energy_above_hull_meV_per_atom": 40, "magnetic_order": "none"}, "run_times": {"this_property": ["Our DFT code, r²SCAN single point with Bader charges (4 atoms, 2,028 k-points): 15 s on 4 vCPUs (AMD EPYC)."]}}